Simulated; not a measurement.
{"formula": "Mg5In6Sn", "space_group": "Immm", "property": "Mössbauer parameters", "of": {"nucleus": "119Sn"}, "method": {"name": "r²SCAN", "program": "dft", "known_error": "In our tests its isomer shifts missed 27 measured ones by 0.12 mm/s on average, and its splittings were typically a quarter off, and too large for tin(II)."}, "notes": ["The parameters are for atoms at rest. Velocities are for the γ ray of 23.87 keV. The splitting has the sign of eQVzz, for the excited level's tabulated quadrupole moment Q of −132 mb (Stone, IAEA, INDC(NDS)-0833, 2021).", "The isomer shift is against CaSnO₃ or SnO₂, from the density at the nucleus by a straight line that is fitted to the measured shifts of 27 sites. How well it ranks similar crystals hasn't been tested.", "Spin–orbit coupling is left out, which can move the gradients at and beside In and Sn. In our tests it moved some heavy elements' by next to nothing, and Bi's in Bi₂Se₃ by over half."], "values": {"sites": {"Sn": {"isomer_shift_mm_per_s": 2.7, "quadrupole_splitting_mm_per_s": -0.58, "Vzz_1e21_V_per_m2": 6.86, "asymmetry": 0.36, "Vzz_axis": "along b"}}}, "structure": {"cell": {"a": 4.578, "b": 8.974, "c": 13.67}, "sites": [["Mg", "2a", 0, 0, 0], ["Mg", "4i", 0, 0, 0.3415], ["Mg", "4j", 0.5, 0, 0.1728], ["In", "4h", 0, 0.266, 0.5], ["In", "8l", 0, 0.2419, 0.17], ["Sn", "2d", 0.5, 0, 0.5]], "relaxed_in": "r²SCAN", "starting_structure": "a calculated one from the Alexandria database"}, "ground_state": {"method": "r²SCAN", "program": "dft", "energy_above_hull_meV_per_atom": 51, "magnetic_order": "none"}, "notes_on_the_results": {"notes": ["At Sn, a coarser mesh of k-points changes the quadrupole splitting by 0.04 mm/s.", "By Löwdin's projections, Sn's valence shell holds 1.64 s and 2.68 p electrons, of which the p orbital along the axis of Vzz holds 0.74 electrons, and the two across it 0.97 each on average. These counts move charge from anions to cations, so they compare only between sites with like neighbours, and to about 0.03 electron. In our tests such counts followed large changes of a gradient, but not always those of about 10%. In a few test crystals an s electron was worth about +3.6 mm/s of shift, and a p electron −0.4."]}, "run_times": {"this_property": ["r²SCAN single point with electric field gradients, 2 runs (12 atoms): 10 s (324 k-points) and 15 s (675 k-points) on 16 vCPUs (AMD EPYC).", "r²SCAN single point (12 atoms, 324 k-points): 13 s on 16 vCPUs (AMD EPYC).", "Together these used 10 vCPU-minutes."]}}